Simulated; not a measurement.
{"formula": "Ag2SO4", "space_group": "I-42m", "property": "Seebeck coefficient against doping and temperature", "of": {"carriers": "electrons"}, "method": {"name": "Boltzmann equation at a constant relaxation time, on HSE06's bands with spin–orbit coupling, as our own script fitted them to its levels and r²SCAN's", "program": "The DFT code and BoltzTraP2 26.3.1", "known_error": "In our only tests with gaps over 1 eV in r²SCAN, on three oxides and TiCoSb, whose gaps reach 2.2 eV, it fell short of all 14 measured coefficients, typically by a third."}, "notes": ["BoltzTraP2 interpolated the bands from 114 k-points that symmetry leaves distinct, and misses further points near the edges by about 2 meV.", "Each mass is that of one parabolic band with as many electrons and the same conductivity or Seebeck coefficient.", "The values without an axis are for grains of all orientations side by side.", "While one sign of carrier conducts, the coefficient depends on how the relaxation time changes with energy, and not on its length. The second set of values has scattering in proportion to the density of states, which in doped crystals missed measurements by more, nearly always falling short, and sometimes had the wrong sign.", "The highest power factor is sought among the dopings of 10¹⁷ to 10²¹ per cm³ that give the coefficient the carriers' own sign, and leave the Fermi level within 0.5 eV of the gap.", "Doping only moves the Fermi level in the static crystal's bands, which is crude at 10²¹ per cm³. Phonon drag and polarons are left out, and whether the crystal can be so doped or so heated isn't calculated.", "The remaining notes are on the crystal's structure and ground state.", "r²SCAN puts Cu's and Ag's filled d levels too high, so such a compound's gap is typically 0.8 to 1.5 eV too narrow, and can close."], "caution": "Some of these results are doubtful; see the notes after them.", "structure": {"cell": {"a": 5.953, "c": 5.959}, "sites": [["Ag", "4d", 0, 0.5, 0.25], ["S", "2a", 0, 0, 0], ["O", "8i", 0.1459, 0.1459, 0.141]], "relaxed_in": "r²SCAN", "starting_structure": "a calculated one from the Alexandria database"}, "values": {"net_doping_per_cm3": [1e+18, 1e+19, 1e+20, 1e+21], "seebeck_coefficient_microvolt_per_K": {"300 K": [-406, -215, -70, null], "600 K": [-497, -301, -126, null], "900 K": [-550, -353, -169, null]}, "seebeck_coefficient_with_scattering_by_density_of_states_microvolt_per_K": {"300 K": [-356, -172, -46, null], "600 K": [-448, -254, -90, null], "900 K": [-500, -304, -126, null]}, "seebeck_coefficient_by_axis_microvolt_per_K": {"a": {"300 K": [-406, -215, -70, null], "600 K": [-497, -301, -126, null], "900 K": [-551, -354, -169, null]}, "c": {"300 K": [-406, -214, -70, null], "600 K": [-496, -300, -126, null], "900 K": [-549, -352, -168, null]}}, "conductivity_over_relaxation_time_1e18_per_ohm_m_s": {"300 K": [0.055, 0.55, 5.3, null], "600 K": [0.054, 0.54, 5.2, null], "900 K": [0.052, 0.52, 5.1, null]}, "conductivity_over_relaxation_time_by_axis_1e18_per_ohm_m_s": {"a": {"300 K": [0.061, 0.61, 5.9, null], "600 K": [0.06, 0.6, 5.8, null], "900 K": [0.058, 0.58, 5.7, null]}, "c": {"300 K": [0.043, 0.43, 4.1, null], "600 K": [0.042, 0.42, 4.0, null], "900 K": [0.041, 0.4, 3.9, null]}}, "fermi_level_above_the_conduction_band_bottom_eV": {"300 K": [-0.06, 0.01, 0.15, null], "600 K": [-0.17, -0.04, 0.13, null], "900 K": [-0.3, -0.12, 0.11, null]}, "conductivity_mass_in_electron_masses": {"300 K": [0.51, 0.51, 0.53, null], "600 K": [0.52, 0.53, 0.54, null], "900 K": [0.54, 0.54, 0.55, null]}, "seebeck_mass_in_electron_masses": {"300 K": [0.51, 0.51, 0.52, null], "600 K": [0.51, 0.51, 0.52, null], "900 K": [0.52, 0.52, 0.52, null]}, "highest_power_factor_over_relaxation_time_1e10_W_per_m_K2_s": {"300 K": 3.0, "600 K": 8.3, "900 K": 15}, "doping_at_that_power_factor_per_cm3": {"300 K": 3e+19, "600 K": 9e+19, "900 K": 2e+20}, "seebeck_coefficient_at_that_power_factor_microvolt_per_K": {"300 K": -127, "600 K": -134, "900 K": -135}, "gap_of_these_bands_eV": 2.61}, "ground_state": {"method": "r²SCAN", "program": "dft", "energy_above_hull_meV_per_atom": 26, "magnetic_order": "none"}, "notes_on_the_results": {"notes": ["The bands are r²SCAN's, corrected by a fit to HSE06's own levels at 51 k-points. Near the edges the fit misses a point that is left out of it by about 2 meV, on average.", "The bands have a gap of 2.61 eV, against a gap of 1.32 eV in r²SCAN with spin–orbit coupling.", "Within 0.3 eV of their bottom, the conduction bands have minima at Γ (one valley).", "A null Seebeck coefficient at one doping is where the Fermi level would lie over 0.5 eV beyond the gap, which wasn't calculated.", "The remaining notes are on the crystal's structure and ground state.", "The crystal lies 26 meV per atom above another structure of this formula, one from the Materials Project in space group Fddd."]}, "run_times": {"this_property": ["r²SCAN+SOC single point with band energies, 2 runs (7 atoms, 5×5×5 k-mesh): 11 s (bands at 40 k-points) and 26 s (bands at 80 k-points) on 16 vCPUs (Intel Xeon).", "r²SCAN+SOC single point with band energies, 3 runs (7 atoms, 5×5×5 k-mesh): from 17 s (bands at 22 k-points) to 18 s (bands at 12 k-points) on 4 vCPUs (Intel Xeon), summing to 52 s.", "Gaussian-process model of a hybrid's correction to the bands, 3 runs: 1 s each on 4 vCPUs (AMD EPYC), summing to 3 s.", "HSE06+SOC single point with band energies, 2 runs (7 atoms, 4×4×4 k-mesh, light settings): 1.7 min (bands at 21 k-points) and 1.9 min (bands at 17 k-points) on 16 vCPUs (Intel Xeon).", "BoltzTraP2, band interpolation and Boltzmann transport (7 atoms, 6 bands, 114 irreducible k-points): 6 s on 4 vCPUs (AMD EPYC).", "BoltzTraP2, band interpolation and search for valleys (7 atoms, 6 bands, 114 irreducible k-points): 4 s on 4 vCPUs (AMD EPYC).", "Together these used 72 vCPU-minutes."]}}